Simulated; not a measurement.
{"formula": "Sr2(O2)F2", "space_group": "C2/m", "property": "Bader charges", "method": {"name": "r²SCAN, with Bader's analysis of the density", "program": "our DFT code", "known_error": "In our tests on over 100 crystals, our DFT code's and VASP's mean charges of an element differed by 0.01 e in the median, and by about 0.3 e at most, in perchlorates, where our DFT code's match a calculation with all the electrons."}, "notes": ["A Bader charge is not an oxidation state: in a salt it's usually smaller, and in an alloy it also counts how the atoms share the space.", "Our own script averages the atoms' charges, and gives any maximum of the density on a bond between two like atoms of a non-metal or metalloid to those atoms.", "The remaining notes are on the crystal's structure and ground state.", "The gap in r²SCAN is typically 20 to 30% too narrow, by our tests."], "values": {"mean_charges_e": {"Sr": 1.67, "O": -0.8, "F": -0.86}, "mean_basin_volumes_Å3": {"Sr": 16.7, "O": 13.4, "F": 16.3}}, "structure": {"cell": {"a": 6.43, "b": 4.43, "c": 6.546, "beta": 93.71}, "sites": [["Sr", "4i", 0.1983, 0, 0.7594], ["O", "4g", 0, 0.3318, 0], ["F", "4i", 0.1845, 0, 0.3753]], "relaxed_in": "r²SCAN", "starting_structure": "a calculated one from the Open Quantum Materials Database"}, "ground_state": {"method": "r²SCAN", "program": "our DFT code", "energy_above_hull_meV_per_atom": 22, "magnetic_order": "none"}, "run_times": {"this_property": ["Our DFT code, r²SCAN single point with Bader charges (6 atoms, 420 k-points): 10 s on 4 vCPUs (Intel Xeon)."]}}